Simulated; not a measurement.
{"formula": "Ba2MgBi2", "space_group": "Ibam", "property": "band gap under pressure", "method": {"name": "r²SCAN+rVV10, from cells of slightly less and more volume with the shape and atoms relaxed, at 0 K", "program": "dft", "known_error": "In our tests of r²SCAN on nine mostly stiff crystals without moments, the gap's dE/d ln V was on average 1.0 eV from the measured one and its dE/dP 7 meV per GPa, though a soft crystal's error per GPa can be many times that."}, "notes": ["The remaining notes are on the crystal's structure and ground state.", "The ground state's two gaps alone don't show whether spin–orbit coupling has inverted the bands.", "Without spin–orbit coupling, the gap in r²SCAN+rVV10 of a compound of Pb, Bi or Po can be far wider than the real one, as it is in PbTe and Bi₂Te₃.", "With spin–orbit coupling a gap in r²SCAN+rVV10 is usually too narrow, unless the bands are inverted, so it needn't be nearer the real one than the gap without."], "caution": "Some of these results are doubtful; see the notes after them.", "structure": {"cell": {"a": 7.52, "b": 14.541, "c": 7.16}, "sites": [["Ba", "8j", 0.191, 0.3597, 0], ["Mg", "4a", 0, 0, 0.25], ["Bi", "8j", 0.2161, 0.1145, 0]], "relaxed_in": "r²SCAN+rVV10", "starting_structure": "a guess, made by putting other elements into another crystal's structure, and relaxing or resizing it with learned potentials"}, "values": {"gap_slope_with_pressure_meV_per_GPa": -46.6, "gap_slope_with_log_volume_eV": 1.46, "least_direct_gap_slope_with_log_volume_eV": 1.46, "hydrostatic_bulk_modulus_GPa": 31.4}, "ground_state": {"method": "r²SCAN+rVV10", "program": "dft", "energy_above_hull_meV_per_atom": 0, "band_gap_eV": 0.84, "band_gap_with_spin_orbit_eV": 0.38, "magnetic_order": "none"}, "notes_on_the_results": {"notes": ["With 2% less and more volume (steps of 0.02 in ln V), and the shape and atoms relaxed, the pressure changes by +0.66 and −0.60 GPa, which is a bulk modulus of 31.4 GPa. Each 1% of volume changes a by 0.38%, b by 0.30% and c by 0.32%.", "The r²SCAN+rVV10 gap changes by −30 meV when squeezed and by +28 meV when stretched, so dE/d ln V is 1.46 eV and dE/dP is −46.6 meV per GPa.", "The gap stays direct, so the least direct gap has nearly the same slope.", "Spin–orbit coupling more than halves the gap in r²SCAN+rVV10, so these values, which leave it out, may be far off."]}, "run_times": {"this_property": ["r²SCAN+rVV10 relaxation in a fixed cell, 6 runs (10 atoms, 96 k-points): from 8 s (1 step) to 13 s (3 steps) on 16 vCPUs (AMD EPYC), summing to 67 s.", "r²SCAN+rVV10 single point with band energies, 3 runs (10 atoms, 72 k-points, bands at 25 k-points): 7 to 8 s each on 16 vCPUs (AMD EPYC), summing to 23 s.", "Together these used 24 vCPU-minutes."]}}